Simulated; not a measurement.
{"formula": "Mg2SeS", "space_group": "I-42d", "property": "refractive index and optical absorption", "method": {"name": "r²SCAN by independent particles, moved to HSE06's gap, without excitons, local fields, phonons or spin–orbit coupling", "program": "dft", "known_error": "In our tests on 54 crystals with direct gaps over 1.2 eV, it missed the refractive index measured below the gap by 3% on average, while Abbe numbers were about a quarter too high, and absorption near the edge was often only half the measured."}, "notes": ["The onsets share the error of HSE06's gap. In our tests on 150 semiconductors to which it gave 1 to 4 eV, HSE06 missed the measured gap by 0.3 eV on average, and was up to about 1 eV too narrow in ionic ones.", "The remaining notes are on the crystal's structure and ground state.", "The gap in r²SCAN is typically 20 to 30% too narrow, by our tests."], "caution": "Some of these results are doubtful; see the notes after them.", "values": {"refractive_index_at_long_wavelengths": 2.03, "electronic_permittivity": 4.13, "refractive_index_at_589_nm": 2.1, "birefringence_at_long_wavelengths": 0.001, "birefringence_at_589_nm": 0.0, "abbe_number": 21, "onset_of_direct_absorption_at_1_per_μm_eV": 4.02, "onset_above_band_gap_eV": 0.06, "onset_of_direct_absorption_at_10_per_μm_eV": 4.92, "direct_absorption_at_589_nm_per_μm": 0, "efficiency_of_an_ideal_solar_cell_0.5_μm_thick_by_direct_absorption_percent": 0.0}, "structure": {"cell": {"a": 5.806, "c": 11.587}, "sites": [["Mg", "8d", 0.266, 0.25, 0.125], ["Se", "4a", 0, 0, 0], ["S", "4b", 0, 0, 0.5]], "relaxed_in": "r²SCAN", "starting_structure": "a calculated one from the Alexandria database"}, "ground_state": {"method": "r²SCAN", "program": "dft", "energy_above_hull_meV_per_atom": 22, "magnetic_order": "none"}, "notes_on_the_results": {"notes": ["Every transition is moved up by 0.33 eV, which makes the least direct gap 3.96 eV, as in HSE06. That is also its band gap.", "The transition across r²SCAN's least direct gap, at Γ, is allowed: its Kane energy 2|p|²/m is 3.79 eV, as a mean over polarisations (0.00 across c and 11 along c). Another strong transition lies only 0.07 eV higher, and isn't counted.", "The polarisations' onsets lie close together: their spread, from where one reaches 1 per μm to where all do, is 0.06 eV.", "Up to 11 eV, the mean ε₂, smoothed, has peaks of 9.4 at 6.5 eV and 8.0 at 8.1 eV.", "Spin–orbit coupling, which is left out, narrows the band gap by 0.07 eV, and may move the onsets by as much."]}, "run_times": {"this_property": ["HSE06 single point with band energies (8 atoms, 32 k-points, bands at 3 k-points): 16 s on 16 vCPUs (AMD EPYC).", "r²SCAN single point with independent-particle optics, 2 runs (8 atoms, 5×5×5 k-mesh): 10 s (1 k-point for the optics, 19 empty bands) and 64 s (37 empty bands) on 4 vCPUs (AMD EPYC).", "Together these used 9.2 vCPU-minutes."]}}